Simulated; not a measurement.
{"formula": "Na2CaP2S6·8H2O", "space_group": "C2/c", "property": "refractive index and optical absorption", "method": {"name": "r²SCAN+rVV10 by independent particles, moved to HSE06's gap, without excitons, local fields, phonons or spin–orbit coupling", "program": "dft", "known_error": "In our tests on 54 crystals with direct gaps over 1.2 eV, it missed the refractive index measured below the gap by 3% on average, while Abbe numbers were about a quarter too high, and absorption near the edge was often only half the measured."}, "notes": ["Local fields would lower the index and the absorption most for light polarised perpendicular to its layers. In our tests on four layered semiconductors, that index less the one within the layers was 0.2 to 0.6 too high, so a large birefringence may be half the real one, and a small one many times too small or of the wrong sign.", "Coordinates of k are in the reciprocal axes of the conventional cell.", "The remaining notes are on the crystal's structure and ground state.", "The gap in r²SCAN+rVV10 is typically 20 to 30% too narrow, by our tests."], "structure": {"cell": {"a": 14.459, "b": 9.22, "c": 14.057, "beta": 115.59}, "sites": [["Na", "4c", 0.25, 0.25, 0], ["Na", "4e", 0, 0.1712, 0.25], ["Ca", "4e", 0, 0.7468, 0.25], ["H", "8f", 0.0384, 0.3098, 0.9726], ["H", "8f", 0.0535, 0.0218, 0.9197], ["H", "8f", 0.065, 0.0359, 0.6279], ["H", "8f", 0.0838, 0.4404, 0.9403], ["H", "8f", 0.145, 0.5026, 0.7994], ["H", "8f", 0.1375, 0.4378, 0.6971], ["H", "8f", 0.199, 0.0685, 0.8273], ["H", "8f", 0.2173, 0.215, 0.7826], ["P", "8f", 0.1999, 0.2368, 0.5426], ["O", "8f", 0.0074, 0.0422, 0.6469], ["O", "8f", 0.0818, 0.3335, 0.937], ["O", "8f", 0.0952, 0.4597, 0.7338], ["O", "8f", 0.1831, 0.1727, 0.8232], ["S", "8f", 0.0642, 0.326, 0.4471], ["S", "8f", 0.1885, 0.0209, 0.5653], ["S", "8f", 0.2222, 0.1633, 0.316]], "relaxed_in": "r²SCAN+rVV10", "starting_structure": "a measured one from the Crystallography Open Database"}, "values": {"refractive_index_at_long_wavelengths": 1.86, "electronic_permittivity": 3.46, "refractive_index_at_589_nm": 1.91, "refractive_index_at_589_nm_by_polarisation": {"at 31° from c": 1.88, "at 57° from a": 1.92, "along b": 1.92}, "birefringence_at_long_wavelengths": 0.045, "birefringence_at_589_nm": 0.048, "abbe_number": 26, "onset_of_direct_absorption_at_1_per_μm_eV": 4.66, "onset_above_band_gap_eV": 0.18, "onset_of_direct_absorption_at_10_per_μm_eV": 4.96, "direct_absorption_at_589_nm_per_μm": 0, "efficiency_of_an_ideal_solar_cell_0.5_μm_thick_by_direct_absorption_percent": 0.0}, "ground_state": {"method": "r²SCAN+rVV10", "program": "dft", "energy_above_hull_meV_per_atom": 12, "magnetic_order": "none"}, "notes_on_the_results": {"notes": ["Every transition is moved up by 0.79 eV, which makes the least direct gap 4.48 eV, as in HSE06. That is also its band gap.", "The transition across r²SCAN+rVV10's least direct gap, at the zone-boundary point k = (1, 0, 0), is weak: its Kane energy 2|p|²/m is 0.03 eV, as a mean over polarisations. The first transition at that point whose mean Kane energy is 1 eV or more lies 0.53 eV higher.", "Some polarisation reaches 1 per μm at 4.64 eV, and at 4.72 eV all of them do, a spread of 0.08 eV. The first polarisation lies at 36° from c and the last at 8° from a, 87° apart.", "Up to 11 eV, the mean ε₂, smoothed by 0.1 eV, has peaks of 4.4 at 6.0 eV, 4.3 at 7.8 eV and 6.2 at 9.0 eV.", "The onsets share the error of HSE06's gap. In our tests on crystals other than halides to which it gave 4 to 6 eV, HSE06 missed 14 measured band gaps by 0.4 eV on average, nearly always too narrow, and 28 edges of absorption by as much, either way."]}, "run_times": {"this_property": ["HSE06 single point with band energies (70 atoms, 9 k-points, bands at 7 k-points): 37 s on 32 vCPUs (AMD EPYC).", "r²SCAN+rVV10 single point with independent-particle optics (70 atoms, 24 k-points, 337 bands, k·p interpolation between the k-points): 1.9 min on 16 vCPUs (AMD EPYC).", "r²SCAN+rVV10 single point with independent-particle optics (70 atoms, 24 k-points, 1 k-point for the optics, 123 empty bands): 44 s on 16 vCPUs (AMD EPYC).", "Together these used 62 vCPU-minutes."]}}